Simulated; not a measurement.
{"conductor": "Al3Zr (D023)", "grain_boundary": "asymmetric 73° boundary (4 -1 -3)/(-2 1 15)", "series": ["Asymmetric high-angle grain boundaries in Al3Zr (D023)"], "method_of_the_energies": "Plane-wave PAW DFT in our DFT code, at 0 K, without vibrations or spin–orbit coupling. The periodic cell has 248 atoms, and two boundaries about 15 Å apart, which an inversion makes alike. r²SCAN relaxed its atoms (to 0.015 eV/Å, on a coarser mesh, and without the program's test for saddles) and its third vector. The energies are single points on a mesh of 16 k-points in the whole zone, in a single layer along the normal, with a Gaussian smearing of 0.15 eV extrapolated to none, and with the search for lower electronic states on. Those in PBEsol and RPBE are on r²SCAN's structures, scaled evenly to each method's own bulk volume. The plane waves fade out smoothly around 450 eV in r²SCAN, 450 eV in PBEsol and 450 eV in RPBE. The boundary's energy is the excess over the perfect crystal, strained as each grain is, on the same k-points in the plane, so that much of their error cancels.", "method_of_the_resistance": "Landauer transmission at zero bias between two semi-infinite perfect crystals, from plane-wave PAW DFT in our DFT code, in r²SCAN, PBEsol and LAK (the meta-GGA of Lebeda, Aschebrock and Kümmel), all on one structure. The junction's potential comes from a slab of 374 atoms, with about 15 Å or more of each crystal, k-points that span 38 Å or more, a Gaussian smearing of 0.1 eV and no search for lower electronic states. Each crystal's potential comes from a bulk run of its own. The plane waves fade out smoothly around 300 eV in r²SCAN, 300 eV in PBEsol and 570 eV in LAK. The conductance per area, G, is averaged over the electrons' energies at 300 K, with the atoms at rest, and is summed over 38 inequivalent k-points in r²SCAN, on a fixed mesh of 12×6. With G₁ and G₂ the perfect crystals' ballistic conductances, the specific resistance is 1/G − (1/G₁ + 1/G₂)/2, a formula that takes the arriving electrons' directions to be randomised. 1 fΩ m² is 10⁻¹⁵ Ω m². The junction is one boundary of the periodic cell, cut midway to the next on each side, and not relaxed again. The program's second, refined self-consistent run was left out.", "structure_found_by": "Learned potentials only proposed the structures. 4 independent searches, and one more from their best, made 13,723 trials on the learned NEP89 and PET-MAD-XS, many with annealing, that varied the grains' slide and the boundary's number of atoms, and exchanged unlike atoms, at the crystal's own composition. The learned PET-MAD ranked the best, and another learned potential annealed the lowest again. r²SCAN relaxed 14 candidates, and this is the lowest that ended soundly, as the relaxation's mesh ranked them. No larger repeat was tried, and the search kept the boundary to a layer about 10 Å thick.", "tests": "These tests began from our usual meshes, which have a single layer of k-points along the normal. We tested one randomly drawn high-angle boundary in each of nine conductors, in r²SCAN. Grains about 1.7 times as thick changed the energy by at most 3%. Outside MoSi2, they changed the resistance by 4% in Cu and by under 2% in the rest. In six, 18 Å of each crystal in place of 11, and a finer sum over k-points, each changed the resistance by under 1%. MoSi2's changed by 7% with a longer slab and by 2% with a finer sum. Searches twice as long, from other seeds, changed the energy by at most 1.9% for eight boundaries in elemental metals and eight in compounds, but two of their resistances by 5 and 9%. For one boundary each in CoAl, RhAl, IrAl, NiSi and NiSi2, 22 Å of each crystal in place of 15 changed the resistance by at most 0.4%, though a crystal's potential had strayed by up to 0.5 eV. On 15 ordered grain boundaries in 11 conductors, 25 Å of each crystal in the slab changed the resistance by at most 0.5%. As a second code, SIESTA with TBtrans repeated 21 of our smaller general boundaries and faults in PBEsol, on the same structures and by the same formula. Of those, 9 had guests, and all were drawn at random. Our DFT code's whole resistance differed from SIESTA's by a median 0.9%, and by at most 19%.", "lab_check": "We found no usable measurement of the resistance of a boundary or fault in such a compound. On elemental metals' clean boundaries this method missed its lab check, as in earlier studies, since real polycrystals resisted up to several times as much. These energies haven't been compared with measurements.", "geometry": {"chosen": "At random, from the boundaries with unlike planes on the two sides that fit a small periodic cell, are turned by over 15° and lie over 10° from a symmetric one. It stands for a general boundary, but isn't a draw from a real film's.", "lower grain": {"plane": "(4 -1 -3)", "along_x": "[-1 -1 -1]"}, "upper grain": {"plane": "(-2 1 15)", "along_x": "[-1 -2 0]"}, "disorientation_deg": 73, "that_smallest_equivalent_rotation's_axis_from_the_boundary's_normal_deg": 58, "largest_strain_of_either_grain_in_the_plane_percent": 0.69, "r²SCAN_lattice_constants_A": [4.002, 4.002, 17.224]}, "energy_J_m2": {"r²SCAN": 1.25, "PBEsol": 1.23, "RPBE": 1.1}, "resistance": {"r²SCAN": {"specific_resistance_fOhm_m2": 2.88, "conductance_per_fOhm_m2": 0.1817, "perfect_crystal's_ballistic_conductance_per_fOhm_m2": {"lower grain": 0.432, "upper grain": 0.341}, "percent_of_channels_reflected": {"lower grain": 57.9, "upper grain": 46.7}, "percent_that_must_reflect_for_want_of_a_channel_at_the_same_wavevector_of_this_cell": {"lower grain": 23.0, "upper grain": 3.0}, "change_in_the_resistance_on_every_other_k_point_percent": 1.2}, "PBEsol": {"specific_resistance_fOhm_m2": 2.87, "conductance_per_fOhm_m2": 0.1824, "perfect_crystal's_ballistic_conductance_per_fOhm_m2": {"lower grain": 0.436, "upper grain": 0.341}, "percent_of_channels_reflected": {"lower grain": 58.2, "upper grain": 46.5}, "percent_that_must_reflect_for_want_of_a_channel_at_the_same_wavevector_of_this_cell": {"lower grain": 24.0, "upper grain": 3.0}, "change_in_the_resistance_on_every_other_k_point_percent": 3.0}, "LAK": {"specific_resistance_fOhm_m2": 2.89, "conductance_per_fOhm_m2": 0.1817, "perfect_crystal's_ballistic_conductance_per_fOhm_m2": {"lower grain": 0.431, "upper grain": 0.343}, "percent_of_channels_reflected": {"lower grain": 57.8, "upper grain": 47.1}, "percent_that_must_reflect_for_want_of_a_channel_at_the_same_wavevector_of_this_cell": {"lower grain": 22.0, "upper grain": 3.0}, "change_in_the_resistance_on_every_other_k_point_percent": 1.1}}, "its_range_across_methods_as_percent_of_their_mean": 0.6, "resistivity_that_one_such_boundary_across_a_line_every_10_nm_would_add_uOhm_cm": {"r²SCAN": 28.8, "PBEsol": 28.7, "LAK": 28.9}, "resistance_over_that_of_a_wall_that_scatters_every_electron_at_random": {"r²SCAN": 1.1, "PBEsol": 1.1, "LAK": 1.1}, "copper_by_the_same_methods": {"of": "the mean of six asymmetric high-angle grain boundaries", "specific_resistance_fOhm_m2": {"r²SCAN": 0.185, "PBEsol": 0.184, "LAK": 0.19}, "this_one's_over_that": {"r²SCAN": 16, "PBEsol": 16, "LAK": 15}}, "another_form_of_this_boundary": {"about": "In r²SCAN, the next form, as the relaxation's mesh ranked them.", "energy_J_m2": 1.3, "specific_resistance_fOhm_m2": 2.8}, "the_boundary": {"about": "In r²SCAN, against the perfect crystal with as many atoms. An atom is disturbed if its dozen or so nearest neighbours lie, as a root mean square, over 0.28 Å from their places on either side, where one of the wrong element counts as missing.", "repeat's_area_A2": 143.4, "excess_volume_A3_per_A2": 0.38, "disturbed_atoms_per_nm2": 30.7, "thickness_of_their_layer_A": 6.1, "change_in_pairs_within_3.51_A_per_nm2": {"Al–Al": -8.4, "Al–Zr": -8.4, "Zr–Zr": 1.4}, "shortest_distances_A": {"Al–Al": {"here": 2.45, "in_the_bulk": 2.83}, "Al–Zr": {"here": 2.68, "in_the_bulk": 2.83}, "Zr–Zr": {"here": 3.06, "in_the_bulk": 4.0}}, "roomiest_hole's_distance_to_its_atoms_A": {"here": 2.36, "in_the_bulk": 2.02}}, "structure": {"repeat_in_the_plane_A": [[9.0065, 0.0, 0.0], [-4.445, 15.9222, 0.0]], "lower_crystal": {"fills_the_heights_below_A": -0.059, "vectors_A": [[-9.0065, 0.0, 0.0], [4.445, -15.9222, 0.0], [0.8911, -3.7899, 0.9577]], "atoms_A": [["Zr", -3.709, 7.04, -2.256], ["Zr", -16.096, 3.567, -4.448], ["Al", -2.222, 7.961, 0.0], ["Al", -2.228, 9.475, -2.394], ["Al", -6.283, 6.823, -0.719], ["Al", -6.288, 8.337, -3.112], ["Al", -7.861, 5.875, -2.992], ["Al", -11.945, 4.731, -3.713]]}, "atoms_between_A": [["Al", -2.222, 7.961, 0.0], ["Al", 5.186, 5.484, 0.112], ["Al", 3.621, 3.039, 0.207], ["Zr", 1.921, 0.548, 0.327], ["Al", 5.014, 14.028, 0.5], ["Zr", 3.531, 11.601, 0.644], ["Al", 1.836, 9.121, 0.705], ["Al", 0.255, 6.632, 0.83], ["Al", 7.662, 4.162, 0.938], ["Al", 6.079, 1.696, 1.076], ["Al", 0.061, 15.161, 1.204], ["Zr", -1.628, 12.667, 1.327], ["Al", 5.9, 10.243, 1.451], ["Zr", 4.426, 7.809, 1.578], ["Al", 2.733, 5.299, 1.673], ["Al", 1.148, 2.856, 1.763], ["Al", 8.54, 0.371, 1.913], ["Al", 2.533, 13.844, 2.077], ["Al", 0.945, 11.393, 2.175], ["Zr", -0.75, 8.896, 2.253], ["Al", 6.782, 6.452, 2.393], ["Zr", 5.331, 3.995, 2.548], ["Al", 3.629, 1.54, 2.579], ["Al", -2.433, 14.969, 2.75], ["Al", 5.03, 12.513, 2.942], ["Al", 3.443, 10.077, 3.003], ["Al", 1.832, 7.62, 3.024], ["Zr", 0.105, 5.059, 3.184], ["Al", 7.66, 2.636, 3.383], ["Zr", 6.208, 0.208, 3.525], ["Al", 0.082, 13.677, 3.629], ["Al", -1.529, 11.179, 3.796], ["Al", 5.926, 8.75, 3.886], ["Al", 4.359, 6.227, 3.93], ["Al", 2.769, 3.728, 4.041], ["Zr", 1.024, 1.325, 4.083], ["Al", 4.123, 14.811, 4.416], ["Zr", 2.704, 12.382, 4.481], ["Al", 0.963, 9.866, 4.517], ["Al", -0.647, 7.429, 4.666], ["Al", 6.799, 4.938, 4.841], ["Al", 3.59, 0.108, 4.857], ["Al", 5.231, 2.422, 5.018], ["Al", 1.807, 5.979, 5.124], ["Zr", -2.513, 13.443, 5.192], ["Zr", 3.516, 8.506, 5.303], ["Al", 4.964, 10.986, 5.559], ["Al", 0.289, 3.488, 5.772], ["Al", 7.67, 1.157, 5.836], ["Al", 0.156, 12.104, 5.898], ["Al", 5.928, 7.2, 6.224], ["Zr", -1.66, 9.679, 6.278], ["Zr", 4.392, 4.8, 6.384], ["Al", 2.795, 2.28, 6.457], ["Al", 1.165, 0.065, 6.469], ["Al", 1.988, 14.317, 6.596], ["Al", 2.487, 10.708, 6.779], ["Al", 0.882, 8.455, 6.873], ["Al", -0.647, 14.526, 6.94], ["Zr", -0.62, 5.833, 6.997], ["Al", 6.782, 3.485, 7.173], ["Al", 4.36, 13.28, 7.252], ["Al", 2.573, 6.65, 7.349], ["Zr", 5.348, 0.892, 7.611], ["Al", -1.896, 12.345, 7.865], ["Al", 1.746, 4.276, 8.18], ["Zr", 4.353, 8.581, 8.284], ["Al", 8.146, 0.146, 8.359], ["Al", 0.875, 11.966, 8.509], ["Al", -1.793, 7.84, 8.699], ["Al", 4.387, 3.363, 8.879], ["Zr", -2.681, 15.017, 8.897], ["Al", 3.588, 11.18, 9.07], ["Al", -2.679, 10.306, 9.406], ["Zr", 0.856, 6.959, 9.432], ["Al", 0.064, 14.601, 9.496], ["Al", 7.153, 2.548, 9.496], ["Al", 3.598, 6.07, 9.626], ["Al", 0.937, 1.863, 9.749], ["Zr", 2.76, 13.74, 9.764], ["Al", -0.008, 9.638, 9.867], ["Zr", 6.312, 5.369, 9.989], ["Al", 3.557, 1.185, 10.216], ["Al", 5.383, 12.927, 10.402], ["Al", -0.041, 4.546, 10.464], ["Al", 2.642, 8.845, 10.491], ["Zr", -0.911, 12.179, 10.718], ["Al", 6.274, 0.396, 10.753], ["Al", 5.375, 8.021, 10.866], ["Zr", 2.626, 3.886, 11.16], ["Al", 4.519, 15.577, 11.202], ["Al", 1.791, 11.503, 11.321], ["Al", -0.971, 7.294, 11.428], ["Al", 5.356, 3.113, 11.56], ["Al", -1.786, 14.84, 11.704], ["Zr", 4.481, 10.626, 11.706], ["Al", 1.777, 6.52, 11.963], ["Zr", 8.079, 2.393, 12.135], ["Al", 0.916, 14.09, 12.188], ["Al", -1.806, 9.937, 12.216], ["Al", 4.504, 5.736, 12.348], ["Al", 1.759, 1.561, 12.503], ["Al", 3.605, 13.356, 12.656], ["Zr", 0.878, 9.135, 12.672], ["Al", 7.156, 5.007, 12.819], ["Zr", 4.458, 0.89, 13.098], ["Al", -2.707, 12.576, 13.131], ["Al", 3.57, 8.447, 13.259], ["Al", 0.863, 4.246, 13.356], ["Al", 7.163, 0.075, 13.491], ["Zr", 6.269, 7.621, 13.591], ["Al", -0.013, 11.84, 13.607], ["Al", 3.559, 3.496, 13.83], ["Zr", -3.591, 15.302, 14.081], ["Al", 2.694, 11.096, 14.098], ["Al", -0.035, 6.935, 14.221], ["Al", 6.255, 2.759, 14.305], ["Al", -0.889, 14.493, 14.451], ["Al", 5.386, 10.335, 14.563], ["Zr", 2.676, 6.099, 14.581], ["Al", -0.04, 1.991, 14.803], ["Al", -0.921, 9.578, 15.037], ["Zr", 1.806, 13.81, 15.042], ["Al", 5.375, 5.41, 15.133], ["Al", 2.654, 1.242, 15.288]], "upper_crystal": {"fills_the_heights_above_A": 15.345, "vectors_A": [[-9.0065, 0.0, 0.0], [4.445, -15.9222, 0.0], [-3.6088, -1.5037, 0.9654]], "atoms_A": [["Zr", 4.461, 3.096, 16.524], ["Zr", 4.48, 10.18, 27.568], ["Al", 3.564, 3.497, 13.84], ["Al", 2.654, 1.242, 15.288], ["Al", 3.57, 5.82, 17.461], ["Al", 2.66, 3.564, 18.908], ["Al", 4.468, 5.472, 20.228], ["Al", 4.473, 7.804, 23.864]]}}, "run_times": ["r²SCAN relaxation of the bulk, in our DFT code (8 atoms): 280 s on 16 vCPUs (Intel Xeon).", "r²SCAN relaxation of the two strained crystals, in our DFT code (8 atoms): 58 s on one H100.", "search for the boundary's low forms, on the learned potentials NEP89, PET-MAD-XS and PET-MAD, 5 runs: 6,223 to 6,331 s each on 32 vCPUs (AMD EPYC).", "anneals by molecular dynamics, and relaxations with a learned potential, and not DFT, 3 runs (248 to 280 atoms): 563 to 649 s each on one shared H100.", "r²SCAN relaxation of a form of the boundary, in our DFT code, 14 runs (248 to 280 atoms): 135 to 366 s each on 16 vCPUs (AMD EPYC, AMD EPYC 9755, Intel Xeon, Intel Xeon 6975P-C).", "r²SCAN single points of the grains' perfect crystals, in our DFT code, 2 runs (8 atoms): 19 to 127 s each on 16 vCPUs (Intel Xeon, Intel Xeon 6975P-C).", "r²SCAN single point of the bicrystal, in our DFT code, 2 runs (248 to 264 atoms): 589 to 778 s each on 32 vCPUs (AMD EPYC, Intel Xeon).", "PBEsol relaxation of the bulk, in our DFT code (8 atoms): 26 s on one H100.", "PBEsol single point of the bicrystal, in our DFT code (248 atoms): 203 s on 32 vCPUs (AMD EPYC).", "PBEsol single points of the grains' perfect crystals, in our DFT code (8 atoms): 97 s on 16 vCPUs (Intel Xeon 6975P-C).", "RPBE relaxation of the bulk, in our DFT code (8 atoms): 16 s on one H100.", "RPBE single point of the bicrystal, in our DFT code (248 atoms): 524 s on 32 vCPUs (Intel Xeon).", "RPBE single points of the grains' perfect crystals, in our DFT code (8 atoms): 93 s on 16 vCPUs (Intel Xeon 6975P-C).", "r²SCAN transmission in our DFT code, 2 runs (374 to 383 atoms): 137 to 151 s each on one H100.", "PBEsol transmission in our DFT code (374 atoms): 140 s on one H100.", "LAK transmission in our DFT code (374 atoms): 599 s on one H100."]}